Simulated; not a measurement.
{"material": "amorphous SiO₂/largely crystalline HfO₂ with an oxide layer of 75% Pm and 25% Sn", "family": "dipole layers between amorphous silica and largely crystalline hafnia", "design": {"dopant": "Sn", "codopant": "Pm", "share": 75}, "added_cations_1e14_per_cm2": {"Pm": 5.44, "Sn": 1.81}, "method": "Learned potentials made this structure. NEP89 quenched the two films, and PET-MAD relaxed them, and then, with every mass set to 25 u, melted the middle of the stack at 5000 K, held it at 3200 K for 4.5 ps, cooled it to 1400 K in 9 ps and then to 100 K, and relaxed it. r²SCAN in our DFT code at 500 eV (PAW, Γ point, dipole correction) then relaxed it for up to 12 steps, towards 0.12 eV/Å. Atoms tagged 0 stayed where the potentials put them, and those tagged 2 moved as one body. The undoped stacks' and crystalline oxides' values were calculated beforehand in our DFT code, with the same PAW files. A threshold shift is the vacuum step of a blank, which is the same stack with a layer of HfO₂, less this stack's. The learned potential is poor for open 4f shells, so it melted La in place of Pm, and only the DFT relaxation tells the two apart. There Pm is trivalent, with its 4f electrons held in the core, so their levels are left out of the gap.", "check_against_measurements": "This method missed its check: for six elements, differences between mean shifts were 0.32 V off, where 0.25 was allowed and predicting no change gives 0.44. That supports a large change's direction, and not its size. The other quantities are unchecked. No measured shift was compared for Pm. No measured shift was compared for Sn.", "limits": "There is no silicon channel, gate metal or fixed charge, and the layer was put at the interface by hand. The potentials have no explicit long-range electrostatics. PET-MAD's energies favour large dipoles more than r²SCAN's do, so it probably exaggerates differences between layers. The slab's free faces can set its gap. The melt's height is fixed by an assumed volume for each oxide, which the added thickness mostly repeats.", "note": "This is one small glass. Its step scatters from glass to glass by 0.6 to 1.2 V, depending on the layer, so only the mean of many is a prediction. A state's shares are as our DFT code divides it among the atoms, and another division would give other shares.", "caution": "Some of these results are doubtful; see the notes after them.", "zero_of_the_shifts": "The blank only adds HfO₂ to HfO₂, which should shift nothing, yet its vacuum step lies 0.26 ± 0.05 V from that of the stack with no layer, for an unknown cause. So the zero of these shifts is unsure by about that much, and those from the blank were mostly more negative than the measured ones.", "threshold_shift_of_all_cells_V": {"mean": -0.425, "standard_error": 0.08, "cells": 123, "mean_from_the_stack_with_no_layer": -0.168}, "r2SCAN": {"vacuum_step_hafnia_less_silica_eV": 0.117, "slab_gap_eV": 3.777, "highest_filled_state_shares": {"Si": 0.0, "O": 0.95, "Hf": 0.05, "Pm": 0.0, "Sn": 0.0}, "lowest_empty_state_shares": {"Si": 0.09, "O": 0.64, "Hf": 0.05, "Pm": 0.1, "Sn": 0.12}, "threshold_shift_V": -1.535, "largest_force_left_eV_per_angstrom": 0.105, "dopants": {"Pm": {"effective_coordination_number": 5.51, "oxygen_bond_angstrom": 2.396, "share_of_its_oxygens_on_Si": 0.19, "share_of_its_oxygens_on_Hf": 0.57}, "Sn": {"effective_coordination_number": 4.83, "oxygen_bond_angstrom": 2.031, "share_of_its_oxygens_on_Si": 0.2, "share_of_its_oxygens_on_Hf": 0.4}}, "Si_O_Si_bridges": 45, "oxygens_on_one_Si": 6, "O_O_bonds": 0}, "structure_from_the_learned_potentials": {"cell_angstrom": [10.5, 10.5, 29.0], "elements": "Si O O Si Si Si Si O O Si Si O Si O O O O O O Si O O Si O O O O Si O Si O Si O O O O O O Si O O O Si O Si O Si Si O Si O Si Si O O Si O O O O O O O Si O Si O O O O O O O O O Hf Hf Hf O O O Hf O Hf O Hf O Hf Hf Hf O O O Hf O O Hf Hf O O Hf Hf O O O Hf O O Hf O O Hf O O O O O Hf Hf O O Hf O O Hf O O Hf Hf O O O O O O O O O O O Hf O O O O O Pm O Sn Sn O O O Pm O O Pm O Pm O Pm O O Pm O", "tags": "000110000011010101110110011001011111011101001111100011011110010010101010121212222212222122112112112121211122111211212122112212222111211211211122111111111111111111111", "positions_angstrom": [[0.76, 0.581, 5.747], [4.452, 4.374, 7.913], [8.65, 3.185, 6.636], [4.086, 3.474, 11.84], [9.697, 4.806, 10.384], [4.683, 7.5, 6.446], [5.706, 1.906, 5.839], [0.191, 9.733, 6.453], [2.17, 0.05, 5.094], [8.631, 1.666, 6.047], [6.081, 7.102, 10.386], [4.472, 7.2, 10.18], [9.533, 9.768, 7.596], [2.105, 6.864, 14.824], [4.379, 6.017, 5.833], [0.542, 4.22, 11.17], [1.183, 1.844, 6.672], [1.72, 0.264, 10.853], [8.318, 4.385, 11.162], [8.476, 0.648, 12.638], [5.341, 3.475, 5.574], [5.805, 10.337, 9.328], [6.968, 4.625, 12.104], [3.704, 10.429, 7.349], [3.813, 7.754, 7.802], [4.369, 10.16, 11.492], [10.033, 6.424, 10.3], [9.352, 4.511, 7.24], [2.787, 3.875, 5.936], [1.447, 4.904, 12.372], [4.206, 8.718, 5.456], [10.222, 9.086, 14.416], [10.235, 10.007, 9.077], [7.33, 4.917, 13.612], [8.945, 9.984, 13.781], [7.038, 0.332, 11.829], [7.197, 1.58, 5.296], [6.454, 8.494, 11.115], [3.252, 4.291, 8.971], [6.282, 5.935, 11.44], [8.646, 0.603, 7.289], [3.975, 3.862, 10.298], [1.56, 3.396, 6.883], [2.054, 3.38, 8.428], [3.206, 7.208, 9.187], [3.033, 4.487, 12.574], [0.748, 7.365, 10.833], [3.249, 0.779, 10.955], [1.908, 7.964, 9.809], [7.62, 7.162, 7.595], [9.89, 1.242, 5.053], [4.726, 0.668, 8.379], [5.957, 10.019, 10.941], [3.406, 1.994, 12.028], [8.622, 8.436, 7.592], [0.179, 10.199, 10.638], [7.013, 6.861, 9.081], [3.74, 1.296, 9.502], [5.675, 3.543, 12.177], [9.582, 4.357, 8.836], [0.354, 4.46, 6.604], [0.109, 8.741, 11.371], [4.675, 0.869, 5.119], [4.265, 4.461, 6.288], [9.65, 0.63, 11.465], [3.661, 10.243, 5.724], [2.568, 5.738, 9.088], [8.454, 5.859, 7.011], [1.507, 6.514, 12.007], [5.608, 1.663, 7.456], [8.397, 2.035, 13.386], [6.298, 7.531, 6.708], [9.307, 1.571, 15.936], [6.489, 1.632, 23.944], [9.057, 5.222, 15.683], [5.051, 1.631, 22.418], [6.059, 1.787, 18.508], [10.306, 5.126, 22.414], [6.163, 10.38, 22.132], [8.934, 5.125, 23.882], [3.637, 6.886, 21.939], [10.301, 1.63, 22.416], [7.186, 0.057, 18.098], [5.048, 8.632, 22.424], [3.635, 10.384, 21.936], [7.636, 10.379, 23.516], [8.895, 3.371, 21.931], [3.5, 6.747, 19.786], [7.639, 6.878, 23.517], [7.64, 3.376, 23.514], [1.868, 7.235, 18.692], [10.108, 9.112, 16.102], [3.678, 8.636, 23.896], [0.783, 5.119, 18.631], [4.827, 5.144, 20.246], [8.889, 6.881, 21.932], [3.442, 0.026, 19.858], [8.473, 10.393, 19.882], [1.237, 8.631, 23.944], [9.998, 5.119, 20.283], [2.386, 6.881, 23.521], [8.674, 3.394, 19.795], [6.172, 3.379, 22.123], [10.029, 1.59, 20.274], [4.387, 6.391, 17.995], [3.413, 3.427, 19.826], [0.923, 3.378, 22.123], [6.495, 5.127, 23.944], [0.873, 1.688, 18.616], [7.509, 8.666, 20.028], [1.78, 10.037, 18.886], [2.388, 3.378, 23.518], [2.254, 5.136, 20.086], [3.958, 9.984, 15.541], [0.915, 6.88, 22.13], [4.328, 8.647, 20.05], [0.913, 10.382, 22.13], [8.45, 6.924, 19.726], [2.384, 10.382, 23.52], [8.93, 8.63, 23.887], [7.342, 3.356, 18.108], [8.521, 10.363, 16.546], [3.679, 1.631, 23.893], [3.644, 3.377, 21.935], [6.099, 5.113, 18.36], [6.164, 6.881, 22.133], [1.242, 5.128, 23.944], [10.3, 8.631, 22.416], [5.055, 5.128, 22.42], [7.074, 6.878, 18.031], [2.022, 3.398, 18.347], [10.086, 8.642, 20.204], [8.886, 10.381, 21.93], [3.143, 2.814, 15.16], [4.816, 1.652, 20.274], [6.49, 8.63, 23.947], [2.266, 1.7, 20.107], [7.491, 5.126, 19.921], [1.237, 1.634, 23.945], [7.472, 1.68, 20.045], [0.432, 8.604, 18.392], [10.07, 3.355, 18.348], [3.683, 5.129, 23.889], [8.929, 1.625, 23.889], [9.736, 10.418, 18.242], [1.095, 9.867, 14.056], [0.85, 1.89, 14.804], [4.864, 7.289, 15.197], [3.839, 1.326, 16.272], [0.296, 5.978, 15.13], [7.2, 9.013, 15.886], [1.292, 5.206, 16.663], [4.389, 0.414, 18.089], [3.654, 5.235, 15.907], [5.855, 1.758, 16.349], [9.888, 7.514, 14.104], [7.312, 6.732, 15.221], [1.718, 1.21, 16.752], [3.321, 8.532, 13.998], [9.85, 6.836, 18.232], [5.417, 8.695, 17.284], [4.709, 3.405, 18.264], [6.067, 4.946, 16.276], [7.615, 3.246, 15.424], [0.735, 4.498, 13.767]]}, "structure_after_r2SCAN": {"cell_angstrom": [10.5, 10.5, 29.0], "elements": "Si O O Si Si Si Si O O Si Si O Si O O O O O O Si O O Si O O O O Si O Si O Si O O O O O O Si O O O Si O Si O Si Si O Si O Si Si O O Si O O O O O O O Si O Si O O O O O O O O O Hf Hf Hf O O O Hf O Hf O Hf O Hf Hf Hf O O O Hf O O Hf Hf O O Hf Hf O O O Hf O O Hf O O Hf O O O O O Hf Hf O O Hf O O Hf O O Hf Hf O O O O O O O O O O O Hf O O O O O Pm O Sn Sn O O O Pm O O Pm O Pm O Pm O O Pm O", "tags": "000110000011010101110110011001011111011101001111100011011110010010101010121212222212222122112112112121211122111211212122112212222111211211211122111111111111111111111", "positions_angstrom": [[0.76, 0.581, 5.747], [4.452, 4.374, 7.913], [8.65, 3.185, 6.636], [4.078, 3.529, 11.849], [9.656, 4.881, 10.357], [4.683, 7.5, 6.446], [5.706, 1.906, 5.839], [0.191, 9.733, 6.453], [2.17, 0.05, 5.094], [8.631, 1.666, 6.047], [6.025, 7.163, 10.366], [4.416, 7.37, 10.191], [9.533, 9.768, 7.596], [2.149, 7.138, 14.497], [4.379, 6.017, 5.833], [0.507, 4.303, 11.117], [1.183, 1.844, 6.672], [1.71, 0.331, 10.807], [8.267, 4.486, 11.1], [8.434, 0.906, 12.507], [5.341, 3.475, 5.574], [5.779, 10.312, 9.313], [6.93, 4.706, 12.065], [3.704, 10.429, 7.349], [3.813, 7.754, 7.802], [4.35, 10.203, 11.499], [9.958, 6.506, 10.222], [9.352, 4.511, 7.24], [2.787, 3.875, 5.936], [1.431, 5.029, 12.275], [4.206, 8.718, 5.456], [10.287, 9.396, 14.23], [10.24, 10.063, 9.042], [7.323, 5.188, 13.51], [8.991, 10.343, 13.697], [7.023, 0.419, 11.744], [7.197, 1.58, 5.296], [6.45, 8.526, 11.137], [3.264, 4.282, 8.986], [6.138, 5.909, 11.315], [8.646, 0.603, 7.289], [4.031, 3.81, 10.272], [1.56, 3.396, 6.883], [2.054, 3.38, 8.428], [3.167, 7.244, 9.184], [3.005, 4.609, 12.43], [0.669, 7.462, 10.744], [3.237, 0.835, 10.946], [1.821, 8.005, 9.681], [7.62, 7.162, 7.595], [9.89, 1.242, 5.053], [4.726, 0.668, 8.379], [5.944, 10.046, 10.932], [3.373, 2.048, 12.022], [8.622, 8.436, 7.592], [0.156, 10.308, 10.6], [6.977, 6.919, 9.07], [3.749, 1.313, 9.491], [5.652, 3.609, 12.235], [9.582, 4.357, 8.836], [0.354, 4.46, 6.604], [0.055, 8.842, 11.302], [4.675, 0.869, 5.119], [4.265, 4.461, 6.288], [9.629, 0.802, 11.35], [3.661, 10.243, 5.724], [2.606, 5.739, 9.134], [8.454, 5.859, 7.011], [1.456, 6.618, 11.883], [5.608, 1.663, 7.456], [8.235, 2.33, 13.144], [6.298, 7.531, 6.708], [9.352, 1.982, 15.633], [6.427, 2.046, 23.601], [9.092, 5.544, 15.498], [4.989, 2.045, 22.075], [6.04, 2.165, 18.182], [10.244, 5.54, 22.071], [6.101, 10.794, 21.788], [8.872, 5.539, 23.539], [3.575, 7.3, 21.596], [10.239, 2.044, 22.072], [7.162, 0.439, 17.736], [4.986, 9.046, 22.081], [3.573, 10.798, 21.593], [7.574, 10.793, 23.173], [8.833, 3.784, 21.588], [3.469, 7.162, 19.447], [7.577, 7.292, 23.173], [7.577, 3.789, 23.171], [1.834, 7.677, 18.42], [10.181, 9.487, 15.891], [3.615, 9.05, 23.553], [0.762, 5.51, 18.348], [4.791, 5.542, 19.894], [8.827, 7.294, 21.588], [3.42, 0.416, 19.514], [8.427, 10.765, 19.542], [1.175, 9.045, 23.6], [9.941, 5.544, 19.954], [2.324, 7.294, 23.178], [8.64, 3.787, 19.458], [6.11, 3.793, 21.78], [9.987, 2.001, 19.941], [4.353, 6.801, 17.646], [3.376, 3.816, 19.492], [0.86, 3.792, 21.78], [6.432, 5.54, 23.601], [0.841, 2.064, 18.319], [7.434, 9.046, 19.628], [1.74, 10.44, 18.579], [2.326, 3.792, 23.174], [2.232, 5.543, 19.764], [4.023, 10.346, 15.269], [0.853, 7.294, 21.787], [4.314, 9.048, 19.703], [0.851, 10.795, 21.787], [8.426, 7.322, 19.385], [2.322, 10.796, 23.177], [8.867, 9.044, 23.543], [7.322, 3.739, 17.778], [8.522, 10.748, 16.21], [3.617, 2.045, 23.549], [3.582, 3.791, 21.592], [6.051, 5.489, 18.047], [6.102, 7.295, 21.789], [1.18, 5.542, 23.6], [10.238, 9.045, 22.073], [4.993, 5.542, 22.076], [7.038, 7.24, 17.616], [1.97, 3.778, 18.059], [9.999, 9.061, 19.865], [8.823, 10.795, 21.586], [3.178, 3.202, 14.864], [4.781, 2.054, 19.926], [6.427, 9.044, 23.603], [2.242, 2.082, 19.789], [7.452, 5.532, 19.572], [1.174, 2.048, 23.602], [7.435, 2.065, 19.708], [0.402, 9.014, 18.064], [10.043, 3.762, 18.034], [3.621, 5.543, 23.545], [8.867, 2.039, 23.546], [9.704, 10.844, 17.918], [1.152, 10.158, 13.812], [0.894, 2.198, 14.575], [4.913, 7.652, 14.949], [3.885, 1.708, 15.945], [0.323, 6.291, 14.93], [7.267, 9.298, 15.623], [1.401, 5.654, 16.438], [4.401, 0.768, 17.75], [3.687, 5.665, 15.641], [5.899, 2.134, 16.01], [9.902, 7.836, 13.941], [7.327, 7.012, 15.134], [1.763, 1.587, 16.461], [3.375, 8.854, 13.824], [9.826, 7.241, 17.899], [5.472, 9.09, 16.985], [4.667, 3.78, 17.91], [6.038, 5.27, 15.975], [7.646, 3.606, 15.234], [0.724, 4.672, 13.682]]}, "notes_on_the_results": {"known_limit": "Where our DFT code holds a lanthanide's 4f shell in the core, it uses pslibrary's PAW files with an added f projector. That projector was set by agreement with VASP, so a repeat in VASP isn't wholly independent. "}, "run_times": ["melt and quench of 2 cells with the learned potential PET-MAD, 64 runs (165 atoms): 2,199 to 6,314 s each on 4 vCPUs (AMD EPYC, Intel Xeon).", "r²SCAN relaxation in our DFT code, 126 runs (165 atoms): 157 to 1,215 s each on 16 vCPUs (AMD EPYC, Intel Xeon).", "HSE06 single point in our DFT code, 4 runs (165 atoms): 413 to 1,012 s each on 16 vCPUs (AMD EPYC, Intel Xeon)."]}